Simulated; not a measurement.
{"material": "Ca₅Ag₃ on Ge(111)", "family": "metallic compounds on silicon and germanium", "design": {"semiconductor": "Ge", "face": "(111)", "contact": "Ca5Ag3"}, "name": "Ca₅Ag₃ on Ge(111)", "semiconductor": "Ge", "semiconductor_face": "(111)", "contact": "Ca5Ag3", "contact_structure": "relaxed from COD 1509954", "contact_space_group": "I4/mcm", "spin": "none, so any magnetic order is left out", "terminating_element": null, "segregated_element": null, "method": "Periodic cells of alternating semiconductor and contact, each with two interfaces and its own orientation of the contact, which takes the strain. The learned potential PET-MAD chose each cell's endings and arrangement. Our DFT code then relaxed all but the semiconductor's middle in r²SCAN (PAW, 480 eV). A barrier joins r²SCAN's Fermi level to the bulk's HSE06 band edges through the electrostatic potential in that middle, with spin–orbit coupling in the valence edge. It and the interface energy are means of the cell's two interfaces. The interface energy is against the bulk semiconductor and the strained contact, whose strain energy is the learned potential's, at the chemical potentials given, which are in the middle of any range that is left free, and against the pure element for any added atoms. That with no reservoir has each cell at the potentials that favour it least, of those that the two crystals allow. A relaxation has settled once its forces are under 0.12 eV/Å and the next step promises under 0.03 eV, or once they are under 0.35 eV/Å and two steps have gained under 0.03 eV.", "check_against_measurements": {"summary": "This method failed its comparison with measurements on such contacts. Against published barriers of 12 compound contacts on Si and Ge, half of them sputtered nitrides and most with one reading, it was 0.30 eV off (root mean square). The difference between two contacts was 0.36 eV off, which is worse than the 0.26 eV of predicting none, and had the right sign in only 7 of 18 pairs that differ by 0.2 eV or more. Three of the nitrides, including the worst miss, had an amorphous layer at the interface, which the calculation lacks, but it fails without them too. SiGe and interface energies are unchecked. So these values are this method's, and aren't known to be a real contact's.", "properties": {}}, "known_limit": "In the comparison with measurements, six of the seven contacts on Ge whose electron barriers were calculated under 0.35 eV measure 0.49 to 0.60 eV. So a low calculated electron barrier on Ge, or a high one for holes, is probably not a real contact's.", "notes": ["every interface is clean and at 0 K; the search lets the outer 3 to 4 Å of each crystal mix, which for a reactive metal can take up most or all of the contact, as that may be only 11 Å thick", "the search is short and can miss the lowest arrangement, and the barriers have no image lowering or band bending", "the k-mesh is shifted to leave out the zone's centre, so states at a band's very edge aren't sampled; a negative barrier means that the Fermi level lies in the band, and its size is rough", "VASP supplied the band edges' small steps from the k-mesh to the true extrema, and the spin–orbit shift"], "caution": "Some of these results are doubtful; see the notes after them.", "electron_barrier_eV": 0.38, "hole_barrier_eV": 0.27, "hse06_band_gap_eV": 0.65, "interface_energy_J_per_m2": -0.25, "interface_energy_with_no_reservoir_J_per_m2": -0.19, "values_are": "means over the cells", "cells_without_a_result": 0, "barrier_standard_error_eV": 0.1, "barrier_standard_error_is": "from the 0.14 eV by which such a contact's cells usually scatter", "chemical_potentials_against_the_elements_eV": {"Ge": 0.0, "Ca": -0.21, "Ag": -0.34}, "cells": [{"contact_face": "(103)", "contact_strains_percent": [0.9, -1.3], "area_angstrom2": 111.6, "formula": "Ag20Ca36Ge131", "electron_barrier_eV": 0.41, "hole_barrier_eV": 0.24, "interface_energy_J_per_m2": -0.32, "k_mesh": [4, 2, 1], "largest_force_eV_per_angstrom": 0.05, "relaxation_settled": true, "thickest_mixed_layer_angstrom": 2.7, "contact_atoms": 56, "contact_atoms_over_3.6_angstrom_from_the_semiconductors": 31, "structure_from_the_learned_potential": {"lattice_angstrom": [[-8.027, 0.0, 0.0], [4.013, -13.902, 0.0], [3.295, -4.303, 41.29]], "species": ["Ca", "Ag", "Ca", "Ag", "Ag", "Ag", "Ca", "Ca", "Ca", "Ca", "Ge", "Ca", "Ca", "Ca", "Ge", "Ge", "Ge", "Ge", "Ge", "Ge", "Ge", "Ge", "Ge", "Ge", "Ge", "Ge", "Ge", "Ge", "Ge", "Ge", "Ge", "Ge", "Ge", "Ge", "Ge", "Ge", "Ge", "Ge", "Ge", "Ge", "Ge", "Ge", "Ge", "Ge", "Ge", "Ge", "Ge", "Ge", "Ge", "Ge", "Ge", "Ge", "Ge", "Ge", "Ge", "Ge", "Ge", "Ge", "Ge", "Ge", "Ge", "Ge", "Ge", "Ge", "Ge", "Ge", "Ge", "Ge", "Ge", "Ge", "Ge", "Ge", "Ge", "Ge", "Ge", "Ge", "Ge", "Ge", "Ge", "Ge", "Ge", "Ge", "Ge", "Ge", "Ge", "Ge", "Ge", "Ge", "Ge", "Ge", "Ge", "Ge", "Ge", "Ge", "Ge", "Ge", "Ge", "Ge", "Ge", "Ge", "Ge", "Ge", "Ge", "Ge", "Ge", "Ge", "Ge", "Ge", "Ge", "Ge", "Ge", "Ge", "Ge", "Ge", "Ge", "Ge", "Ge", "Ge", "Ge", "Ge", "Ge", "Ge", "Ge", "Ge", "Ge", "Ge", "Ge", "Ge", "Ge", "Ge", "Ge", "Ge", "Ge", "Ge", "Ge", "Ge", "Ge", "Ge", "Ge", "Ge", "Ge", "Ge", "Ca", "Ca", "Ca", "Ca", "Ag", "Ca", "Ca", "Ge", "Ca", "Ag", "Ag", "Ag", "Ge", "Ag", "Ca", "Ca", "Ca", "Ag", "Ca", "Ag", "Ca", "Ag", "Ca", "Ca", "Ca", "Ag", "Ca", "Ag", "Ca", "Ag", "Ca", "Ca", "Ca", "Ag", "Ca", "Ag", "Ca", "Ag", "Ca", "Ca", "Ca", "Ag", "Ca", "Ag", "Ca"], "cartesian_positions_angstrom": [[-0.272, -6.836, -16.804], [-4.071, -11.006, -16.596], [1.057, -10.109, -16.522], [-1.934, -9.379, -15.909], [-6.966, -1.268, -14.949], [1.996, -7.226, -14.745], [2.432, -13.199, -14.604], [-1.735, -12.406, -14.41], [-5.738, -3.949, -14.325], [-1.81, -3.138, -14.145], [-0.117, -5.495, -14.34], [-2.937, -6.462, -14.32], [-4.221, -9.559, -13.789], [-0.119, -8.933, -13.495], [-6.083, -1.171, -12.262], [0.107, -11.6, -12.13], [-2.014, -1.099, -12.08], [-3.976, -11.785, -12.046], [-3.912, -4.606, -12.039], [2.073, -7.95, -11.931], [0.005, -4.706, -11.925], [-2.185, -8.09, -11.842], [-4.056, -0.018, -11.206], [-5.961, -3.445, -11.166], [2.093, -10.439, -11.12], [-2.0, -10.505, -11.118], [0.007, -0.112, -11.073], [-1.985, -3.401, -11.052], [-0.065, -6.988, -10.978], [-4.038, -6.818, -10.906], [-4.031, 0.006, -8.705], [-6.002, -3.456, -8.67], [2.026, -10.442, -8.641], [-8.016, -0.01, -8.619], [-1.993, -10.459, -8.637], [-1.983, -3.453, -8.597], [0.002, -6.974, -8.544], [-4.018, -6.932, -8.489], [1.997, -12.764, -7.813], [-4.007, -2.292, -7.809], [-2.0, -12.76, -7.791], [-3.996, -9.291, -7.79], [0.028, -2.308, -7.788], [0.01, -9.304, -7.788], [-6.034, -5.761, -7.774], [-1.992, -5.775, -7.767], [0.0, -2.317, -5.325], [2.007, -12.744, -5.325], [0.0, -9.268, -5.325], [-4.013, -2.317, -5.325], [-2.007, -12.744, -5.325], [-4.013, -9.268, -5.325], [-6.02, -5.793, -5.325], [-2.007, -5.793, -5.325], [-6.02, -1.158, -4.506], [-4.013, -11.585, -4.506], [2.007, -8.11, -4.506], [-2.007, -1.158, -4.506], [0.0, -11.585, -4.506], [-2.007, -8.11, -4.506], [-4.013, -4.634, -4.506], [0.0, -4.634, -4.506], [-6.02, -1.158, -2.048], [-4.013, -11.585, -2.048], [2.007, -8.11, -2.048], [-2.007, -1.158, -2.048], [0.0, -11.585, -2.048], [-2.007, -8.11, -2.048], [-4.013, -4.634, -2.048], [0.0, -4.634, -2.048], [-4.013, 0.0, -1.229], [-2.007, -10.427, -1.229], [-4.013, -6.951, -1.229], [0.0, 0.0, -1.229], [2.007, -10.427, -1.229], [0.0, -6.951, -1.229], [-2.007, -3.476, -1.229], [-6.02, -3.476, -1.229], [-4.013, 0.0, 1.229], [-2.007, -10.427, 1.229], [-4.013, -6.951, 1.229], [0.0, 0.0, 1.229], [2.007, -10.427, 1.229], [0.0, -6.951, 1.229], [-2.007, -3.476, 1.229], [-6.02, -3.476, 1.229], [2.007, -12.744, 2.048], [0.0, -9.268, 2.048], [-2.007, -5.793, 2.048], [-2.007, -12.744, 2.048], [-4.013, -9.268, 2.048], [-6.02, -5.793, 2.048], [0.0, -2.317, 2.048], [-4.013, -2.317, 2.048], [2.007, -12.744, 4.506], [0.0, -9.268, 4.506], [-2.007, -5.793, 4.506], [-2.007, -12.744, 4.506], [-4.013, -9.268, 4.506], [-6.02, -5.793, 4.506], [0.0, -2.317, 4.506], [-4.013, -2.317, 4.506], [-4.013, -11.585, 5.325], [2.007, -8.11, 5.325], [0.0, -4.634, 5.325], [0.0, -11.585, 5.325], [-2.007, -8.11, 5.325], [-4.013, -4.634, 5.325], [-6.02, -1.158, 5.325], [-2.007, -1.158, 5.325], [2.009, -8.088, 7.776], [-0.013, -11.58, 7.778], [-0.027, -4.645, 7.786], [-4.025, -4.647, 7.79], [-3.991, -11.602, 7.788], [-2.023, -8.116, 7.795], [-1.993, -1.142, 7.8], [-6.016, -1.152, 7.804], [2.016, -10.422, 8.498], [-6.042, -3.488, 8.569], [-2.031, -3.466, 8.594], [-0.015, -6.964, 8.603], [0.012, -13.888, 8.621], [-4.019, -6.953, 8.658], [-2.007, -10.423, 8.643], [-8.014, -0.002, 8.684], [2.03, -10.399, 10.915], [-6.089, -3.531, 11.02], [-2.082, -3.484, 11.062], [-0.017, -7.005, 11.07], [0.038, -13.836, 11.089], [-4.044, -6.986, 11.154], [-2.008, -10.388, 11.12], [-4.014, -13.89, 11.193], [-4.148, -2.285, 11.966], [-1.982, -5.789, 12.032], [-6.115, -5.821, 12.066], [-4.096, -9.356, 12.06], [2.019, -12.564, 12.06], [0.098, -9.358, 12.036], [-0.038, -2.409, 12.03], [-1.96, -12.692, 12.033], [-4.081, -4.595, 13.801], [-2.126, -1.08, 13.628], [-2.024, -8.234, 13.793], [2.07, -8.09, 14.241], [0.712, -11.168, 14.121], [-0.091, -4.668, 14.338], [-6.213, -1.337, 14.146], [-1.48, -12.476, 14.526], [-4.287, -11.402, 14.74], [-0.382, -7.0, 16.218], [-3.146, -6.291, 16.015], [-5.591, -5.102, 16.596], [-3.696, -8.846, 16.322], [-0.716, -1.086, 16.27], [-0.956, -10.202, 16.513], [0.426, -13.61, 16.577], [-2.581, -3.43, 17.231], [-2.676, -13.219, 16.97], [1.919, -8.039, 17.926], [0.241, -5.268, 18.373], [-6.395, -2.411, 17.841], [1.333, -11.348, 18.391], [-2.318, -7.252, 18.698], [-3.719, -10.63, 18.751], [3.008, -13.978, 19.2], [-0.625, -9.708, 19.549], [-5.037, -4.921, 20.127], [-3.746, -1.948, 19.827], [-1.085, -12.887, 19.855], [-4.703, -8.068, 20.737], [-1.188, -3.854, 20.79], [0.355, -7.181, 21.218], [1.659, -10.64, 21.367], [-2.724, -6.394, 21.793], [-6.301, -1.748, 21.856], [-3.687, -12.636, 21.92], [-2.337, -9.497, 22.137], [-6.739, -4.673, 22.902], [-2.444, -0.685, 22.487], [-3.817, -4.009, 23.588], [-5.069, -7.323, 23.886], [-0.798, -3.091, 23.899], [-1.017, -12.217, 23.922], [0.274, -9.1, 24.128], [-1.003, -6.116, 24.393]]}, "structure_relaxed_in_r2scan": {"lattice_angstrom": [[-8.027, 0.0, 0.0], [4.013, -13.902, 0.0], [3.313, -4.296, 41.283]], "species": ["Ca", "Ag", "Ca", "Ag", "Ag", "Ag", "Ca", "Ca", "Ca", "Ca", "Ge", "Ca", "Ca", "Ca", "Ge", "Ge", "Ge", "Ge", "Ge", "Ge", "Ge", "Ge", "Ge", "Ge", "Ge", "Ge", "Ge", "Ge", "Ge", "Ge", "Ge", "Ge", "Ge", "Ge", "Ge", "Ge", "Ge", "Ge", "Ge", "Ge", "Ge", "Ge", "Ge", "Ge", "Ge", "Ge", "Ge", "Ge", "Ge", "Ge", "Ge", "Ge", "Ge", "Ge", "Ge", "Ge", "Ge", "Ge", "Ge", "Ge", "Ge", "Ge", "Ge", "Ge", "Ge", "Ge", "Ge", "Ge", "Ge", "Ge", "Ge", "Ge", "Ge", "Ge", "Ge", "Ge", "Ge", "Ge", "Ge", "Ge", "Ge", "Ge", "Ge", "Ge", "Ge", "Ge", "Ge", "Ge", "Ge", "Ge", "Ge", "Ge", "Ge", "Ge", "Ge", "Ge", "Ge", "Ge", "Ge", "Ge", "Ge", "Ge", "Ge", "Ge", "Ge", "Ge", "Ge", "Ge", "Ge", "Ge", "Ge", "Ge", "Ge", "Ge", "Ge", "Ge", "Ge", "Ge", "Ge", "Ge", "Ge", "Ge", "Ge", "Ge", "Ge", "Ge", "Ge", "Ge", "Ge", "Ge", "Ge", "Ge", "Ge", "Ge", "Ge", "Ge", "Ge", "Ge", "Ge", "Ge", "Ge", "Ge", "Ca", "Ca", "Ca", "Ca", "Ag", "Ca", "Ca", "Ge", "Ca", "Ag", "Ag", "Ag", "Ge", "Ag", "Ca", "Ca", "Ca", "Ag", "Ca", "Ag", "Ca", "Ag", "Ca", "Ca", "Ca", "Ag", "Ca", "Ag", "Ca", "Ag", "Ca", "Ca", "Ca", "Ag", "Ca", "Ag", "Ca", "Ag", "Ca", "Ca", "Ca", "Ag", "Ca", "Ag", "Ca"], "cartesian_positions_angstrom": [[-0.283, -6.822, -16.811], [-4.075, -11.02, -16.581], [1.056, -10.105, -16.521], [-1.924, -9.378, -15.926], [-6.969, -1.293, -15.003], [1.997, -7.25, -14.757], [2.429, -13.221, -14.616], [-1.715, -12.423, -14.4], [-5.743, -3.955, -14.299], [-1.802, -3.135, -14.116], [-0.115, -5.492, -14.341], [-2.945, -6.455, -14.296], [-4.206, -9.573, -13.796], [-0.136, -8.944, -13.494], [-6.077, -1.165, -12.247], [0.1, -11.608, -12.091], [-2.031, -1.084, -12.048], [-3.986, -11.774, -12.018], [-3.916, -4.595, -12.013], [2.075, -7.962, -11.932], [-0.004, -4.714, -11.934], [-2.197, -8.107, -11.826], [-4.073, -0.025, -11.163], [-5.977, -3.443, -11.152], [2.079, -10.422, -11.114], [-2.005, -10.504, -11.102], [0.011, -0.113, -11.066], [-1.984, -3.397, -11.045], [-0.062, -6.992, -10.99], [-4.045, -6.819, -10.908], [-4.033, 0.002, -8.674], [-6.011, -3.47, -8.658], [2.026, -10.44, -8.638], [-8.02, -0.011, -8.613], [-1.997, -10.459, -8.626], [-1.984, -3.459, -8.591], [-0.001, -6.983, -8.554], [-4.018, -6.932, -8.491], [1.998, -12.76, -7.811], [-4.013, -2.304, -7.807], [-2.006, -12.76, -7.786], [-4.001, -9.285, -7.793], [0.024, -2.312, -7.785], [0.011, -9.304, -7.789], [-6.039, -5.772, -7.774], [-1.991, -5.778, -7.768], [0.0, -2.317, -5.325], [2.007, -12.744, -5.325], [0.0, -9.268, -5.325], [-4.013, -2.317, -5.325], [-2.007, -12.744, -5.325], [-4.013, -9.268, -5.325], [-6.02, -5.793, -5.325], [-2.007, -5.793, -5.325], [-6.02, -1.158, -4.506], [-4.013, -11.585, -4.506], [2.007, -8.11, -4.506], [-2.007, -1.158, -4.506], [0.0, -11.585, -4.506], [-2.007, -8.11, -4.506], [-4.013, -4.634, -4.506], [0.0, -4.634, -4.506], [-6.02, -1.158, -2.048], [-4.013, -11.585, -2.048], [2.007, -8.11, -2.048], [-2.007, -1.158, -2.048], [0.0, -11.585, -2.048], [-2.007, -8.11, -2.048], [-4.013, -4.634, -2.048], [0.0, -4.634, -2.048], [-4.013, 0.0, -1.229], [-2.007, -10.427, -1.229], [-4.013, -6.951, -1.229], [0.0, 0.0, -1.229], [2.007, -10.427, -1.229], [0.0, -6.951, -1.229], [-2.007, -3.476, -1.229], [-6.02, -3.476, -1.229], [-4.013, 0.0, 1.229], [-2.007, -10.427, 1.229], [-4.013, -6.951, 1.229], [0.0, 0.0, 1.229], [2.007, -10.427, 1.229], [0.0, -6.951, 1.229], [-2.007, -3.476, 1.229], [-6.02, -3.476, 1.229], [2.007, -12.744, 2.048], [0.0, -9.268, 2.048], [-2.007, -5.793, 2.048], [-2.007, -12.744, 2.048], [-4.013, -9.268, 2.048], [-6.02, -5.793, 2.048], [0.0, -2.317, 2.048], [-4.013, -2.317, 2.048], [2.007, -12.744, 4.506], [0.0, -9.268, 4.506], [-2.007, -5.793, 4.506], [-2.007, -12.744, 4.506], [-4.013, -9.268, 4.506], [-6.02, -5.793, 4.506], [0.0, -2.317, 4.506], [-4.013, -2.317, 4.506], [-4.013, -11.585, 5.325], [2.007, -8.11, 5.325], [0.0, -4.634, 5.325], [0.0, -11.585, 5.325], [-2.007, -8.11, 5.325], [-4.013, -4.634, 5.325], [-6.02, -1.158, 5.325], [-2.007, -1.158, 5.325], [2.007, -8.095, 7.778], [-0.017, -11.583, 7.776], [-0.024, -4.644, 7.788], [-4.026, -4.648, 7.788], [-3.992, -11.597, 7.79], [-2.024, -8.112, 7.796], [-1.994, -1.142, 7.795], [-6.017, -1.147, 7.798], [2.01, -10.426, 8.509], [-6.038, -3.48, 8.565], [-2.031, -3.464, 8.586], [-0.014, -6.964, 8.606], [0.013, -13.89, 8.615], [-4.022, -6.949, 8.654], [-2.006, -10.417, 8.644], [-8.015, -0.0, 8.667], [2.015, -10.4, 10.927], [-6.088, -3.53, 11.02], [-2.082, -3.481, 11.047], [-0.024, -7.016, 11.077], [0.024, -13.824, 11.079], [-4.051, -6.977, 11.141], [-2.021, -10.394, 11.121], [-4.025, -13.89, 11.164], [-4.139, -2.28, 11.92], [-1.987, -5.779, 12.008], [-6.12, -5.815, 12.051], [-4.108, -9.34, 12.048], [2.025, -12.575, 12.046], [0.086, -9.36, 12.047], [-0.044, -2.404, 11.991], [-1.98, -12.698, 12.047], [-4.083, -4.565, 13.802], [-2.127, -1.077, 13.607], [-2.032, -8.212, 13.799], [2.059, -8.081, 14.263], [0.721, -11.232, 14.126], [-0.137, -4.639, 14.386], [-6.228, -1.329, 14.078], [-1.522, -12.47, 14.553], [-4.321, -11.377, 14.823], [-0.378, -7.0, 16.214], [-3.111, -6.253, 15.999], [-5.571, -5.077, 16.602], [-3.684, -8.827, 16.341], [-0.704, -1.123, 16.228], [-0.933, -10.193, 16.489], [0.404, -13.611, 16.562], [-2.509, -3.478, 17.288], [-2.703, -13.228, 16.986], [1.92, -8.031, 17.946], [0.25, -5.245, 18.358], [-6.376, -2.392, 17.832], [1.334, -11.344, 18.378], [-2.32, -7.246, 18.702], [-3.695, -10.623, 18.752], [3.001, -13.976, 19.176], [-0.62, -9.711, 19.538], [-5.053, -4.923, 20.15], [-3.739, -1.928, 19.815], [-1.079, -12.88, 19.833], [-4.709, -8.079, 20.774], [-1.168, -3.872, 20.802], [0.358, -7.186, 21.234], [1.661, -10.638, 21.35], [-2.723, -6.413, 21.789], [-6.282, -1.748, 21.866], [-3.687, -12.619, 21.904], [-2.333, -9.498, 22.125], [-6.734, -4.658, 22.936], [-2.437, -0.7, 22.478], [-3.799, -4.014, 23.588], [-5.057, -7.323, 23.905], [-0.784, -3.095, 23.926], [-0.997, -12.215, 23.908], [0.257, -9.095, 24.118], [-1.015, -6.104, 24.392]]}}, {"contact_face": "(103)", "contact_strains_percent": [0.9, -1.3], "area_angstrom2": 111.6, "formula": "Ag15Ca30Ge128", "electron_barrier_eV": 0.36, "hole_barrier_eV": 0.3, "interface_energy_J_per_m2": -0.18, "rough_electron_barriers_at_the_semiconductors_upper_and_lower_faces_from_the_field_in_its_middle_eV": [0.23, 0.48], "k_mesh": [4, 2, 1], "largest_force_eV_per_angstrom": 0.072, "relaxation_settled": true, "thickest_mixed_layer_angstrom": 0.0, "contact_atoms": 45, "contact_atoms_over_3.6_angstrom_from_the_semiconductors": 28, "structure_from_the_learned_potential": {"lattice_angstrom": [[-8.027, 0.0, 0.0], [4.013, -13.902, 0.0], [4.459, -3.221, 38.36]], "species": ["Ca", "Ag", "Ca", "Ag", "Ag", "Ca", "Ag", "Ag", "Ca", "Ca", "Ca", "Ca", "Ca", "Ca", "Ge", "Ge", "Ge", "Ge", "Ge", "Ge", "Ge", "Ge", "Ge", "Ge", "Ge", "Ge", "Ge", "Ge", "Ge", "Ge", "Ge", "Ge", "Ge", "Ge", "Ge", "Ge", "Ge", "Ge", "Ge", "Ge", "Ge", "Ge", "Ge", "Ge", "Ge", "Ge", "Ge", "Ge", "Ge", "Ge", "Ge", "Ge", "Ge", "Ge", "Ge", "Ge", "Ge", "Ge", "Ge", "Ge", "Ge", "Ge", "Ge", "Ge", "Ge", "Ge", "Ge", "Ge", "Ge", "Ge", "Ge", "Ge", "Ge", "Ge", "Ge", "Ge", "Ge", "Ge", "Ge", "Ge", "Ge", "Ge", "Ge", "Ge", "Ge", "Ge", "Ge", "Ge", "Ge", "Ge", "Ge", "Ge", "Ge", "Ge", "Ge", "Ge", "Ge", "Ge", "Ge", "Ge", "Ge", "Ge", "Ge", "Ge", "Ge", "Ge", "Ge", "Ge", "Ge", "Ge", "Ge", "Ge", "Ge", "Ge", "Ge", "Ge", "Ge", "Ge", "Ge", "Ge", "Ge", "Ge", "Ge", "Ge", "Ge", "Ge", "Ge", "Ge", "Ge", "Ge", "Ge", "Ge", "Ge", "Ge", "Ge", "Ge", "Ge", "Ge", "Ge", "Ge", "Ge", "Ge", "Ca", "Ca", "Ca", "Ca", "Ca", "Ca", "Ca", "Ca", "Ag", "Ag", "Ca", "Ag", "Ca", "Ca", "Ag", "Ca", "Ag", "Ca", "Ag", "Ca", "Ca", "Ca", "Ag", "Ca", "Ag", "Ca", "Ag", "Ca", "Ca", "Ca", "Ag"], "cartesian_positions_angstrom": [[-0.3, -8.271, -16.89], [1.349, -11.298, -16.51], [-4.234, -0.35, -16.474], [0.082, -5.469, -15.64], [-1.337, -11.156, -15.877], [-4.066, -9.746, -14.96], [-5.974, -7.313, -14.724], [-6.814, -1.219, -14.82], [-2.757, -6.238, -14.353], [-1.465, -2.812, -14.593], [-5.753, -3.947, -14.165], [2.015, -12.796, -13.75], [0.039, -9.402, -13.648], [-2.005, -12.676, -13.475], [-0.044, -4.653, -12.197], [-2.039, -1.244, -12.04], [2.114, -8.002, -12.099], [-2.088, -8.138, -12.081], [-3.904, -4.622, -12.011], [-6.097, -1.309, -12.099], [-4.075, -11.456, -11.993], [0.058, -11.624, -11.802], [-0.019, -6.943, -11.214], [-0.048, -0.01, -11.123], [-4.052, -0.126, -11.069], [-6.033, -3.579, -11.086], [-1.944, -3.497, -11.054], [-2.02, -10.401, -11.023], [2.019, -10.306, -10.998], [-3.97, -6.908, -11.046], [0.006, -6.948, -8.706], [-0.001, 0.01, -8.646], [-4.026, -0.027, -8.606], [-6.02, -3.494, -8.62], [-1.971, -3.484, -8.601], [-1.999, -10.425, -8.568], [2.009, -10.407, -8.552], [-3.994, -6.941, -8.592], [2.002, -12.753, -7.798], [-2.012, -12.754, -7.788], [0.015, -2.303, -7.791], [-0.001, -9.234, -7.786], [-3.999, -2.343, -7.792], [-1.974, -5.8, -7.789], [-6.028, -5.809, -7.797], [-4.003, -9.255, -7.77], [0.0, -2.317, -5.325], [2.007, -12.744, -5.325], [0.0, -9.268, -5.325], [-4.013, -2.317, -5.325], [-2.007, -12.744, -5.325], [-4.013, -9.268, -5.325], [-6.02, -5.793, -5.325], [-2.007, -5.793, -5.325], [-6.02, -1.158, -4.506], [-4.013, -11.585, -4.506], [2.007, -8.11, -4.506], [-2.007, -1.158, -4.506], [0.0, -11.585, -4.506], [-2.007, -8.11, -4.506], [-4.013, -4.634, -4.506], [0.0, -4.634, -4.506], [-6.02, -1.158, -2.048], [-4.013, -11.585, -2.048], [2.007, -8.11, -2.048], [-2.007, -1.158, -2.048], [0.0, -11.585, -2.048], [-2.007, -8.11, -2.048], [-4.013, -4.634, -2.048], [0.0, -4.634, -2.048], [-4.013, 0.0, -1.229], [-2.007, -10.427, -1.229], [-4.013, -6.951, -1.229], [0.0, 0.0, -1.229], [2.007, -10.427, -1.229], [0.0, -6.951, -1.229], [-2.007, -3.476, -1.229], [-6.02, -3.476, -1.229], [-4.013, 0.0, 1.229], [-2.007, -10.427, 1.229], [-4.013, -6.951, 1.229], [0.0, 0.0, 1.229], [2.007, -10.427, 1.229], [0.0, -6.951, 1.229], [-2.007, -3.476, 1.229], [-6.02, -3.476, 1.229], [2.007, -12.744, 2.048], [0.0, -9.268, 2.048], [-2.007, -5.793, 2.048], [-2.007, -12.744, 2.048], [-4.013, -9.268, 2.048], [-6.02, -5.793, 2.048], [0.0, -2.317, 2.048], [-4.013, -2.317, 2.048], [2.007, -12.744, 4.506], [0.0, -9.268, 4.506], [-2.007, -5.793, 4.506], [-2.007, -12.744, 4.506], [-4.013, -9.268, 4.506], [-6.02, -5.793, 4.506], [0.0, -2.317, 4.506], [-4.013, -2.317, 4.506], [-4.013, -11.585, 5.325], [2.007, -8.11, 5.325], [0.0, -4.634, 5.325], [0.0, -11.585, 5.325], [-2.007, -8.11, 5.325], [-4.013, -4.634, 5.325], [-6.02, -1.158, 5.325], [-2.007, -1.158, 5.325], [-6.017, -1.164, 7.779], [1.997, -8.102, 7.782], [-0.024, -4.628, 7.785], [-2.01, -8.128, 7.789], [-2.019, -1.178, 7.79], [-4.023, -11.568, 7.795], [-0.004, -11.566, 7.799], [-4.002, -4.648, 7.792], [-6.023, -3.495, 8.563], [-8.037, -0.002, 8.548], [-0.014, -6.942, 8.585], [-0.0, -13.892, 8.582], [-4.013, -6.971, 8.595], [1.998, -10.4, 8.634], [-2.015, -10.434, 8.654], [-2.018, -3.481, 8.671], [-6.008, -3.533, 11.013], [-8.019, -0.021, 10.995], [-0.028, -6.915, 11.044], [-4.028, 0.014, 11.042], [-4.003, -7.022, 11.056], [1.993, -10.318, 11.117], [-2.029, -10.445, 11.142], [-2.024, -3.496, 11.176], [2.044, -12.681, 11.925], [-5.986, -5.856, 11.998], [-0.08, -9.143, 12.081], [-4.132, -2.286, 12.028], [-2.05, -12.841, 12.04], [0.119, -2.311, 12.03], [-2.056, -5.901, 12.098], [-3.984, -9.259, 12.163], [-1.999, -1.128, 13.554], [-0.03, -11.533, 13.693], [0.007, -4.722, 13.804], [1.963, -8.111, 14.131], [-4.021, -4.563, 13.956], [-3.991, -11.725, 14.091], [-2.22, -8.11, 14.718], [-5.877, -1.168, 14.605], [-6.176, -4.015, 16.133], [-1.504, -12.07, 16.24], [-0.993, -2.658, 16.557], [-4.9, -7.858, 16.938], [1.379, -13.113, 16.724], [0.322, -9.672, 17.285], [-3.616, -13.758, 16.833], [-3.711, -5.121, 17.693], [-2.281, -7.93, 18.202], [-3.785, -10.648, 17.694], [-3.42, -1.813, 18.218], [0.399, -6.027, 18.08], [-6.272, -2.49, 18.746], [-1.019, -13.053, 19.347], [-1.379, -3.562, 19.315], [-5.178, -8.258, 20.122], [1.666, -11.282, 19.539], [2.956, -14.246, 19.586], [-5.421, -5.099, 20.455], [-0.784, -9.428, 20.848], [-2.37, -6.099, 20.887], [-3.622, -2.529, 21.349], [0.648, -6.743, 21.66]]}, "structure_relaxed_in_r2scan": {"lattice_angstrom": [[-8.027, 0.0, 0.0], [4.013, -13.902, 0.0], [4.502, -3.217, 38.31]], "species": ["Ca", "Ag", "Ca", "Ag", "Ag", "Ca", "Ag", "Ag", "Ca", "Ca", "Ca", "Ca", "Ca", "Ca", "Ge", "Ge", "Ge", "Ge", "Ge", "Ge", "Ge", "Ge", "Ge", "Ge", "Ge", "Ge", "Ge", "Ge", "Ge", "Ge", "Ge", "Ge", "Ge", "Ge", "Ge", "Ge", "Ge", "Ge", "Ge", "Ge", "Ge", "Ge", "Ge", "Ge", "Ge", "Ge", "Ge", "Ge", "Ge", "Ge", "Ge", "Ge", "Ge", "Ge", "Ge", "Ge", "Ge", "Ge", "Ge", "Ge", "Ge", "Ge", "Ge", "Ge", "Ge", "Ge", "Ge", "Ge", "Ge", "Ge", "Ge", "Ge", "Ge", "Ge", "Ge", "Ge", "Ge", "Ge", "Ge", "Ge", "Ge", "Ge", "Ge", "Ge", "Ge", "Ge", "Ge", "Ge", "Ge", "Ge", "Ge", "Ge", "Ge", "Ge", "Ge", "Ge", "Ge", "Ge", "Ge", "Ge", "Ge", "Ge", "Ge", "Ge", "Ge", "Ge", "Ge", "Ge", "Ge", "Ge", "Ge", "Ge", "Ge", "Ge", "Ge", "Ge", "Ge", "Ge", "Ge", "Ge", "Ge", "Ge", "Ge", "Ge", "Ge", "Ge", "Ge", "Ge", "Ge", "Ge", "Ge", "Ge", "Ge", "Ge", "Ge", "Ge", "Ge", "Ge", "Ge", "Ge", "Ge", "Ge", "Ca", "Ca", "Ca", "Ca", "Ca", "Ca", "Ca", "Ca", "Ag", "Ag", "Ca", "Ag", "Ca", "Ca", "Ag", "Ca", "Ag", "Ca", "Ag", "Ca", "Ca", "Ca", "Ag", "Ca", "Ag", "Ca", "Ag", "Ca", "Ca", "Ca", "Ag"], "cartesian_positions_angstrom": [[-0.3, -8.289, -16.852], [1.349, -11.331, -16.539], [-4.237, -0.375, -16.459], [0.073, -5.486, -15.573], [-1.309, -11.177, -15.84], [-4.07, -9.758, -15.119], [-5.987, -7.33, -14.739], [-6.824, -1.204, -14.867], [-2.783, -6.26, -14.371], [-1.466, -2.816, -14.593], [-5.738, -3.928, -14.156], [2.013, -12.784, -13.738], [0.03, -9.416, -13.622], [-2.026, -12.669, -13.455], [-0.051, -4.66, -12.188], [-2.047, -1.23, -12.032], [2.108, -8.016, -12.084], [-2.083, -8.136, -12.053], [-3.893, -4.619, -11.997], [-6.088, -1.294, -12.077], [-4.087, -11.467, -11.946], [0.056, -11.636, -11.759], [-0.014, -6.943, -11.198], [-0.045, -0.019, -11.117], [-4.056, -0.133, -11.051], [-6.038, -3.574, -11.089], [-1.936, -3.49, -11.046], [-2.025, -10.404, -11.022], [2.011, -10.3, -10.979], [-3.977, -6.91, -11.044], [0.001, -6.954, -8.698], [-0.005, 0.006, -8.647], [-4.026, -0.023, -8.597], [-6.018, -3.497, -8.619], [-1.979, -3.474, -8.593], [-2.004, -10.432, -8.569], [2.003, -10.418, -8.539], [-3.997, -6.943, -8.588], [2.001, -12.758, -7.792], [-2.015, -12.758, -7.788], [0.015, -2.304, -7.792], [-0.005, -9.242, -7.785], [-4.006, -2.335, -7.79], [-1.978, -5.793, -7.792], [-6.032, -5.81, -7.799], [-4.007, -9.258, -7.772], [0.0, -2.317, -5.325], [2.007, -12.744, -5.325], [0.0, -9.268, -5.325], [-4.013, -2.317, -5.325], [-2.007, -12.744, -5.325], [-4.013, -9.268, -5.325], [-6.02, -5.793, -5.325], [-2.007, -5.793, -5.325], [-6.02, -1.158, -4.506], [-4.013, -11.585, -4.506], [2.007, -8.11, -4.506], [-2.007, -1.158, -4.506], [0.0, -11.585, -4.506], [-2.007, -8.11, -4.506], [-4.013, -4.634, -4.506], [0.0, -4.634, -4.506], [-6.02, -1.158, -2.048], [-4.013, -11.585, -2.048], [2.007, -8.11, -2.048], [-2.007, -1.158, -2.048], [0.0, -11.585, -2.048], [-2.007, -8.11, -2.048], [-4.013, -4.634, -2.048], [0.0, -4.634, -2.048], [-4.013, 0.0, -1.229], [-2.007, -10.427, -1.229], [-4.013, -6.951, -1.229], [0.0, 0.0, -1.229], [2.007, -10.427, -1.229], [0.0, -6.951, -1.229], [-2.007, -3.476, -1.229], [-6.02, -3.476, -1.229], [-4.013, 0.0, 1.229], [-2.007, -10.427, 1.229], [-4.013, -6.951, 1.229], [0.0, 0.0, 1.229], [2.007, -10.427, 1.229], [0.0, -6.951, 1.229], [-2.007, -3.476, 1.229], [-6.02, -3.476, 1.229], [2.007, -12.744, 2.048], [0.0, -9.268, 2.048], [-2.007, -5.793, 2.048], [-2.007, -12.744, 2.048], [-4.013, -9.268, 2.048], [-6.02, -5.793, 2.048], [0.0, -2.317, 2.048], [-4.013, -2.317, 2.048], [2.007, -12.744, 4.506], [0.0, -9.268, 4.506], [-2.007, -5.793, 4.506], [-2.007, -12.744, 4.506], [-4.013, -9.268, 4.506], [-6.02, -5.793, 4.506], [0.0, -2.317, 4.506], [-4.013, -2.317, 4.506], [-4.013, -11.585, 5.325], [2.007, -8.11, 5.325], [0.0, -4.634, 5.325], [0.0, -11.585, 5.325], [-2.007, -8.11, 5.325], [-4.013, -4.634, 5.325], [-6.02, -1.158, 5.325], [-2.007, -1.158, 5.325], [-6.02, -1.161, 7.782], [1.999, -8.106, 7.778], [-0.027, -4.627, 7.785], [-2.013, -8.126, 7.79], [-2.017, -1.179, 7.791], [-4.022, -11.576, 7.799], [-0.004, -11.573, 7.799], [-4.003, -4.638, 7.794], [-6.029, -3.49, 8.567], [-8.038, -0.006, 8.569], [-0.01, -6.942, 8.582], [0.001, -13.896, 8.588], [-4.019, -6.96, 8.59], [1.999, -10.404, 8.634], [-2.014, -10.435, 8.651], [-2.017, -3.477, 8.685], [-6.024, -3.529, 11.021], [-8.02, -0.028, 11.022], [-0.028, -6.924, 11.04], [-4.023, 0.01, 11.042], [-4.009, -7.017, 11.05], [1.995, -10.323, 11.116], [-2.028, -10.46, 11.135], [-2.027, -3.492, 11.186], [2.036, -12.677, 11.909], [-5.994, -5.848, 11.978], [-0.084, -9.156, 12.064], [-4.143, -2.285, 12.022], [-2.034, -12.846, 12.039], [0.104, -2.32, 12.056], [-2.057, -5.898, 12.066], [-3.974, -9.258, 12.139], [-2.022, -1.108, 13.576], [-0.016, -11.514, 13.718], [-0.007, -4.758, 13.835], [1.977, -8.105, 14.118], [-4.02, -4.567, 13.946], [-3.989, -11.723, 14.091], [-2.247, -8.081, 14.797], [-5.813, -1.128, 14.723], [-6.17, -4.026, 16.128], [-1.504, -12.052, 16.231], [-0.963, -2.616, 16.538], [-4.908, -7.804, 16.924], [1.406, -13.08, 16.708], [0.321, -9.655, 17.266], [-3.6, -13.732, 16.871], [-3.674, -5.127, 17.657], [-2.292, -7.934, 18.179], [-3.807, -10.614, 17.662], [-3.396, -1.808, 18.187], [0.403, -6.056, 18.086], [-6.26, -2.474, 18.741], [-1.021, -13.069, 19.296], [-1.354, -3.546, 19.282], [-5.156, -8.267, 20.132], [1.649, -11.286, 19.578], [2.952, -14.242, 19.609], [-5.417, -5.119, 20.406], [-0.803, -9.397, 20.806], [-2.367, -6.092, 20.859], [-3.607, -2.561, 21.294], [0.666, -6.755, 21.639]]}}], "notes_on_the_results": {"notes": ["at electron barriers under 0.28 eV the Fermi level is inside r²SCAN's own conduction band, whose electrons may hold the barrier up", "in 1 of its 2 cells the two crystals have mixed, so the interface isn't abrupt: the barrier there is that of the mixed layer found, and not of the contact's own crystal and face, and the interface energy includes the heat of that reaction, as far as this thin cell and short search let it go", "the search could add or remove atoms at the chemical potentials given, as if from a reservoir, and the interface energy includes what that gained; had the two crystals been their only source, with pure elements left over, the same cells would give −0.19 J/m², or less if those elements reacted in turn"]}, "run_times": ["structure search with the learned potential PET-MAD, 2 runs (173 to 187 atoms): 682 to 1,034 s each on 16 vCPUs (AMD EPYC).", "r²SCAN relaxation in our DFT code, 2 runs (173 to 187 atoms): 144 to 148 s each on 60 vCPUs (Intel Xeon).", "r²SCAN single point in our DFT code (187 atoms): 479 s on 60 vCPUs (Intel Xeon).", "r²SCAN single point in our DFT code (173 atoms): 133 s on 60 vCPUs (Intel Xeon)."]}